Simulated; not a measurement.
{"material": "amorphous Zn₇₇In₁₃Si₁₀ oxide", "nominal_atomic_percent": {"In": 6.0, "O": 53.81, "Si": 4.62, "Zn": 35.57}, "how_its_cells_were_made": "The learned potential PET-MAD-S 1.6 cooled 6 melts of about 100 atoms (starting temperature 2500 to 2800 K) at 54 to 180 K/ps, with its pressure corrected to DFT's, to 45% of their starting temperature, and then to 300 K in a few ps. VASP, in r²SCAN+rVV10 without spin, then relaxed each glass's atoms and volume at 0 K. Springs kept the hot anions from pairing. So fast a quench leaves more disorder than a real glass has, and the composition may really crystallise or unmix.", "cell": "Number 5 of 6. One cell's values scatter about the glass's.", "atoms_in_the_cell": {"In": 6, "O": 52, "Si": 4, "Zn": 35}, "structure": {"method": "A learned potential's quench, last relaxed in r²SCAN+rVV10 by our DFT code.", "cubic_cell_side_angstrom": 10.608, "positions_angstrom": {"In": [[4.56, 5.59, 7.33], [7.04, 0.02, 9.39], [8.72, 0.65, 6.46], [7.58, 7.58, 7.12], [5.54, 5.71, 1.55], [7.17, 0.73, 3.07]], "O": [[1.53, 5.27, 4.08], [9.23, 4.92, 3.93], [7.21, 0.52, 5.08], [4.84, 2.23, 5.13], [9.75, 7.3, 4.76], [2.54, 9.61, 4.08], [8.9, 4.2, 1.38], [3.55, 6.78, 8.82], [6.95, 2.9, 3.06], [10.01, 6.53, 1.93], [1.32, 3.01, 1.87], [1.07, 8.38, 10.01], [6.66, 7.95, 5.15], [10.28, 2.36, 10.41], [8.92, 4.84, 8.86], [1.64, 7.69, 6.67], [6.12, 1.63, 10.49], [10.5, 5.21, 6.37], [4.14, 2.35, 1.96], [3.01, 10.45, 1.17], [9.61, 7.79, 7.75], [4.32, 10.06, 6.07], [3.96, 6.76, 5.7], [0.48, 0.17, 9.19], [5.46, 1.01, 7.93], [0.81, 5.54, 9.85], [10.29, 10.27, 5.6], [8.13, 2.73, 6.2], [8.51, 9.4, 10.27], [1.98, 7.39, 2.24], [4.78, 5.12, 3.45], [7.87, 9.31, 2.57], [2.83, 4.3, 6.84], [5.78, 3.97, 7.85], [5.66, 9.38, 10.52], [8.72, 1.21, 8.51], [6.27, 4.43, 0.12], [4.93, 7.62, 2.41], [6.17, 6.78, 8.38], [10.1, 2.14, 3.85], [7.97, 5.77, 6.12], [3.25, 3.42, 9.61], [7.39, 9.65, 7.41], [5.26, 10.52, 2.82], [2.2, 1.74, 4.27], [0.23, 2.54, 7.86], [3.49, 5.36, 1.0], [8.36, 1.24, 1.46], [2.89, 1.33, 7.3], [7.45, 6.26, 2.53], [0.34, 0.0, 1.99], [3.67, 9.61, 8.51]], "Si": [[9.36, 5.78, 5.35], [4.06, 0.24, 7.53], [8.86, 5.47, 2.35], [10.25, 1.54, 9.04]], "Zn": [[2.76, 5.37, 9.81], [0.02, 8.57, 6.22], [6.18, 9.73, 5.78], [4.93, 8.14, 9.31], [9.21, 10.01, 1.31], [1.36, 10.16, 0.27], [9.29, 3.71, 7.34], [3.25, 8.88, 2.38], [8.44, 3.01, 4.28], [1.94, 5.78, 5.94], [6.16, 8.93, 1.71], [2.95, 3.47, 0.95], [0.91, 6.94, 0.66], [9.99, 9.06, 9.19], [5.14, 2.9, 9.42], [2.96, 5.73, 2.85], [3.98, 0.48, 4.29], [0.98, 3.42, 3.77], [7.03, 5.07, 9.05], [10.05, 4.25, 10.42], [3.07, 8.52, 5.56], [3.07, 2.67, 5.76], [5.07, 3.19, 3.46], [7.28, 2.89, 1.03], [10.18, 1.96, 1.79], [2.39, 1.35, 2.29], [7.99, 7.87, 3.75], [4.78, 0.68, 0.96], [0.7, 0.34, 4.1], [2.09, 2.9, 8.19], [5.3, 6.83, 4.29], [0.6, 7.01, 3.46], [10.36, 6.12, 8.31], [2.24, 8.24, 8.47], [6.16, 2.47, 6.53]]}}, "density": {"method": "The volume that VASP's r²SCAN+rVV10 gave after the learned potential's quench.", "known_error": "It was 4% from the measured density (root mean square) in 45 oxide glasses and dense films.", "g_per_cm3": 5.45}, "thermal_conductivity": {"method": "Calculated by the harmonic theory of Allen and Feldman, in r²SCAN+rVV10 without spin, by our plane-wave PAW DFT code. That relaxed the cell's atoms again at its volume, to 0.003 eV/Å, and found its force constants by perturbation theory, at 500 eV and Γ. They were interpolated to 4×4×4 wavevectors, with the long-ranged forces of the Born charges. A mode's diffusivity sums its couplings to the others by the heat flux, and we gave that sum's delta function a Gaussian's standard deviation of 1 meV, which is four spacings of the lower half of the modes. The modes have Bose–Einstein statistics, and the structure is frozen at every temperature. Anharmonicity, the long free paths of sound waves, any electrons' heat and a film's interfaces are left out.", "known_error": "It usually reads low, and it failed its check on films. For about 55 bulk oxide glasses at room temperature, it gave a median 0.8 of the measured value, and 0.65 to 1.1 for eight in ten. About a quarter of those were measured as diffusivities, which we multiplied by our own heat capacities. For 19 oxide and nitride films the median was 0.8 too, but that range was 0.5 to 1.6, and it predicted the changes between one laboratory's films no better than assuming none. In–Zn and In–Ga–Zn oxides read 0.45 to 0.75, and no oxide of Hf or Zr could be checked. Other temperatures are nearly unchecked, and the cold values can be much lower still, as Si₃N₄'s was at 100 K.", "at_300_k_w_per_m_k": 0.714, "along_x_y_and_z_at_300_k_w_per_m_k": [0.711, 0.737, 0.695], "by_temperature_w_per_m_k": {"100 K": 0.434, "150 K": 0.551, "200 K": 0.628, "250 K": 0.679, "300 K": 0.714, "400 K": 0.756, "500 K": 0.778, "600 K": 0.791}}, "dielectric_response": {"method": "Perturbation theory in r²SCAN+rVV10 by our DFT code, on a shifted 2×2×2 mesh, with the ions' part from the harmonic modes at Γ. One soft mode can dominate that part in a cell.", "known_error": "These weren't themselves checked against measurements. In 356 oxide cells both constants were a median 2% above those of a method in VASP, whose static constant erred by about 25% against measured oxides. That one was 1.6 to 1.8 times too high for five of nine films with much La or Zr, and only 0.4 to 0.6 of the four highest measured constants, those of Nb₂O₅, SrTa₂O₆, LaLuO₃ and a bismuth borate.", "electronic_dielectric_constant": 4.03, "static_dielectric_constant": 11.7, "mean_born_charges_e": {"In": 3.1, "O": -2.01, "Si": 3.15, "Zn": 2.09}}, "notes_on_the_results": {"remarks": ["1 of the 6 melts showed Bragg peaks at first, and ended amorphous only when cooled again, faster."]}, "run_times": ["r²SCAN+rVV10 relaxation, perturbation theory with a field and Allen–Feldman sums in our DFT code (97 atoms): 591 s on 16 vCPUs (AMD EPYC)."]}